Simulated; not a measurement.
{"formula": "CsErSiS4", "space_group": "P2_12_12_1", "property": "band gap under pressure", "method": {"name": "r²SCAN+rVV10, from cells of slightly less and more volume with the shape and atoms relaxed, at 0 K", "program": "our DFT code", "known_error": "In our tests of r²SCAN on nine mostly stiff crystals without moments, the gap's dE/d ln V was on average 1.0 eV from the measured one and its dE/dP 7 meV per GPa, though a soft crystal's error per GPa can be many times that; none of those tests used our PAW files with 4f in the core."}, "notes": ["With 4f held in the core, the band edges are those of the other electrons, and the real crystal may have a 4f level between them.", "The remaining notes are on the crystal's structure and ground state.", "Er is calculated as trivalent, with its 4f electrons held in the core, so their moment and levels are left out. Its PAW file is pslibrary's, regenerated with an added f projector that was set by agreement with VASP.", "The gap in r²SCAN+rVV10 is usually too narrow, but the 4f levels that are left out, above all Pr's and Tb's, can really lie inside a wide gap, and make the real one narrower still."], "caution": "Some of these results are doubtful; see the notes after them.", "values": {"gap_slope_with_pressure_meV_per_GPa": -31.0, "gap_slope_with_log_volume_eV": 0.9, "least_direct_gap_slope_with_log_volume_eV": 1.03, "hydrostatic_bulk_modulus_GPa": 29.1}, "structure": {"cell": {"a": 6.267, "b": 6.633, "c": 17.537}, "sites": [["Cs", "4a", 0.001, 0.0102, 0.0309], ["Er", "4a", 0.2078, 0.5186, 0.7281], ["Si", "4a", 0.2098, 0.0205, 0.3324], ["S", "4a", 0.0571, 0.5155, 0.0955], ["S", "4a", 0.0641, 0.7465, 0.8528], ["S", "4a", 0.1021, 0.2459, 0.8437], ["S", "4a", 0.1055, 0.0769, 0.2196]], "relaxed_in": "r²SCAN+rVV10", "starting_structure": "a measured one from the Crystallography Open Database"}, "ground_state": {"method": "r²SCAN+rVV10", "program": "our DFT code", "energy_above_hull_meV_per_atom": 0, "band_gap_eV": 3.3, "magnetic_order_without_4f_moments": "none"}, "notes_on_the_results": {"notes": ["With 2% less and more volume (steps of 0.02 in ln V), and the shape and atoms relaxed, the pressure changes by +0.61 and −0.55 GPa, which is a bulk modulus of 29.1 GPa. Each 1% of volume changes a by 0.32%, b by 0.23% and c by 0.44%.", "The r²SCAN+rVV10 gap changes by −19 meV when squeezed and by +17 meV when stretched, so dE/d ln V is 0.90 eV and dE/dP is −31.0 meV per GPa.", "The least direct gap changes by −22 meV when squeezed and by +20 meV when stretched, so its dE/d ln V is 1.03 eV and its dE/dP is −35.5 meV per GPa.", "A slope of under 1 eV in the volume is within the method's error, so even its sign is unsure."]}, "run_times": {"this_property": ["Our DFT code, r²SCAN+rVV10 relaxation in a fixed cell, 6 runs (28 atoms, 60 k-points): from 25 s (1 step) to 71 s (5 steps) on 16 vCPUs (AMD EPYC), summing to 5.3 min.", "Our DFT code, r²SCAN+rVV10 single point with band energies, 3 runs (28 atoms, bands at 28 k-points): from 21 s (18 k-points) to 23 s (12 k-points) on 16 vCPUs (AMD EPYC), summing to 66 s.", "Together these used 1.7 vCPU-hours."]}}